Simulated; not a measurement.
{"molecule": "CoH(cod)", "what": "The cross section and rate for the ionisation of (1,5-cyclooctadiene)hydridocobalt by electrons, with its polarisability, in the gas", "formula": "C8H13Co", "ligands": {"cod": "1,5-cyclooctadiene"}, "about": "Each species is calculated as one molecule in vacuum, in its lowest form found. Molecules are chosen to fill series, and some have never been made.", "series": ["The ions of CoHL (L neutral), in the gas"], "method": {"structure": "The lowest form found of the neutral, a triplet, from starts that the learned potential OrbMol-v2 proposed. It was relaxed in ωB97X-D3(BJ), in PySCF.", "cross_section": "The binary-encounter-Bethe (BEB) model of Kim and Rudd (Phys. Rev. A 50, 3954), a formula with no fitted constant, on the binding and kinetic energies of Hartree–Fock orbitals from PySCF 2.15.1. Those are in def2-TZVP. The level with the largest share (40%) of the orbital that ωB97X-D3(BJ)'s ion lacks is moved to ωB97M-V's vertical ionisation energy, as is any that lies above that, and the others keep Hartree–Fock's energies, which are often too deep. The rates depend strongly on those levels, so they're rougher than the peak. It's the total over all the ions that a collision gives, but leaves out excitation followed by autoionisation. Orbitals of like energies are listed together. Atoms beyond Ne have that basis uncontracted, and SBKJC core potentials, after Huo and Kim (Chem. Phys. Lett. 319, 576). Ionisation from those cores is left out.", "on_G₀W₀'s_levels": "The same sum, on ωB97X-D3(BJ)'s orbitals in that basis, with their binding energies from PySCF's G₀W₀ (density-fitted, by analytic continuation), and with no level moved. Each estimates a band of the photoelectron spectrum, without spin–orbit coupling, though beyond about 20 eV a real band often breaks up into satellites. Levels that DFT puts deeper than 40 eV only keep DFT's energies, and are marked so. A level's make-up is Löwdin's, in the free atoms' orbitals. Each spin has levels of its own, which only roughly stand for the ion's multiplets.", "dipole_and_polarisability": "ωB97M-V without its VV10 term, in PySCF, with all electrons in x2c-TZVPPall and diffuse functions. The polarisability is the electronic part alone, from the dipole in small static fields."}, "checks_against_measurements": ["On 1 measured peak cross section of a transition metal's compound, BEB on Hartree–Fock's levels is off by 0.30 Å² (2.0%), but that is too few to judge. BEB on G₀W₀'s levels is off by 9.7%.", "The rates, and the cross sections away from the peak, aren't checked.", "On 23 measured first photoelectron bands of transition metals' compounds (mostly closed shells), G₀W₀ is off by a mean of 0.25 eV (2.6%) and at most 0.7 eV, which passes the limit of 5% that was set beforehand. Their deeper levels aren't checked.", "On 16 measured polarisabilities (of hydrides, halides, three metallocenes and OsO4), ωB97M-V is off by a mean of 0.31 Å³ (3.6%), which passes the limit of 6% that was set beforehand, as do its trends. It had no case like this one, so this counts as unchecked."], "doubts": ["Some of these results are doubtful; see the notes after them."], "vertical_ionisation_energy_eV": {"ωB97M-V": 6.63, "PBE0-D3(BJ)": 6.55, "r²SCAN-D4": 6.74, "B2GP-PLYP-D3(BJ)": 6.29}, "Hartree–Fock_orbitals_[binding_eV,kinetic_eV,electrons]": [[6.9, 58.8, 1], [8.9, 29.4, 1], [9.2, 28.6, 1], [10.1, 29.6, 1], [10.2, 39.3, 1], [11.3, 28.7, 1], [11.7, 31.9, 1], [12.4, 35.6, 2], [12.8, 36.7, 2], [13.2, 39.8, 2], [13.8, 110.7, 1, "moved to the ionisation energy"], [13.9, 32.3, 1], [13.9, 76.1, 1], [14.1, 163.0, 1], [14.3, 65.5, 2], [14.4, 46.3, 1], [14.6, 75.6, 1], [15.1, 151.8, 1], [15.1, 180.6, 2], [15.5, 43.2, 1], [15.6, 62.2, 1], [15.9, 55.3, 1], [16.0, 49.5, 1], [16.3, 27.8, 1], [16.3, 60.2, 1], [16.6, 151.9, 1], [17.0, 69.3, 1], [17.1, 31.3, 2], [17.4, 66.7, 1], [17.7, 116.9, 1], [18.4, 34.5, 2], [19.4, 30.1, 2], [20.6, 35.7, 2], [22.4, 37.4, 2], [25.0, 37.2, 2], [25.9, 38.5, 2], [28.7, 38.2, 4], [30.8, 35.8, 2], [77.2, 114.5, 1], [79.3, 114.8, 2], [81.8, 115.5, 2], [83.7, 115.4, 1], [122.1, 60.4, 1], [125.3, 60.6, 1], [305.7, 435.9, 16]], "BEB_cross_section_Å²": {"8 eV": 0.204, "10 eV": 0.707, "12 eV": 1.64, "15 eV": 3.65, "20 eV": 7.82, "30 eV": 14.4, "50 eV": 20.3, "70 eV": 21.8, "100 eV": 21.6, "200 eV": 17.7, "500 eV": 10.8, "1000 eV": 6.65}, "its_peak": {"eV": 80, "Å²": 21.9}, "BEB_rate_coefficient_for_Maxwellian_electrons_m³_per_s": {"kT = 2 eV": {"with_the_methods'_highest_and_lowest_ionisation_energies": [9.8e-16, 1.1e-15]}, "kT = 3 eV": {"with_the_methods'_highest_and_lowest_ionisation_energies": [6e-15]}, "kT = 5 eV": {"with_the_methods'_highest_and_lowest_ionisation_energies": [3.2e-14]}}, "on_G₀W₀'s_levels": {"G₀W₀_levels_[binding_eV,kinetic_eV,electrons,make-up]": [[6.9, 138.7, 1, "64% Co 3d, 20% H 1s"], [7.1, 157.0, 1, "77% Co 3d"], [7.1, 195.1, 1, "95% Co 3d"], [7.4, 62.3, 1, "43% H 1s, 23% Co 4s"], [8.3, 110.8, 1, "45% C 2p, 40% Co 3d"], [8.4, 75.4, 1, "47% H 1s, 33% Co 3d"], [8.6, 199.4, 1, "94% Co 3d"], [8.8, 179.9, 2, "84% Co 3d"], [9.7, 117.7, 1, "45% Co 3d, 40% C 2p"], [10.0, 36.6, 1, "83% C 2p"], [10.5, 118.2, 1, "49% Co 3d, 37% C 2p"], [10.8, 32.6, 1, "67% C 2p, 20% H 1s"], [10.8, 91.8, 1, "38% C 2p, 35% Co 3d"], [11.9, 34.8, 1, "65% C 2p, 33% H 1s"], [11.9, 37.3, 2, "68% C 2p, 29% H 1s"], [11.9, 47.0, 1, "65% C 2p, 25% H 1s"], [12.5, 36.5, 1, "75% C 2p, 22% H 1s"], [12.5, 52.7, 1, "65% C 2p, 21% H 1s"], [13.1, 32.7, 2, "61% C 2p, 36% H 1s"], [13.5, 33.8, 4, "70% C 2p, 26% H 1s"], [14.4, 36.2, 2, "90% C 2p"], [14.8, 30.0, 2, "74% C 2p, 22% H 1s"], [15.3, 28.4, 2, "68% C 2p, 27% H 1s"], [15.9, 29.2, 4, "68% C 2p, 24% H 1s"], [16.8, 29.0, 2, "58% C 2p, 28% H 1s"], [17.8, 27.6, 2, "56% C 2p, 28% H 1s"], [18.5, 36.3, 2, "48% C 2p, 27% C 2s"], [20.0, 37.9, 2, "42% C 2p, 32% C 2s"], [22.0, 38.2, 2, "45% C 2s, 33% C 2p"], [22.7, 39.4, 2, "46% C 2s, 35% C 2p"], [24.9, 39.2, 4, "64% C 2s"], [26.4, 36.1, 2, "70% C 2s"], [65.6, 113.6, 3, "100% Co 3p", "DFT's"], [68.6, 114.8, 3, "100% Co 3p", "DFT's"], [103.7, 59.8, 1, "98% Co 3s", "DFT's"], [106.6, 60.3, 1, "98% Co 3s", "DFT's"], [280.0, 435.5, 16, "99% C 1s", "DFT's"]], "BEB_cross_section_Å²": {"8 eV": 0.176, "10 eV": 0.863, "12 eV": 1.91, "15 eV": 4.4, "20 eV": 9.53, "30 eV": 17.3, "50 eV": 23.9, "70 eV": 25.5, "100 eV": 25.2, "200 eV": 20.7, "500 eV": 12.7, "1000 eV": 7.84}, "its_peak": {"eV": 79, "Å²": 25.6}, "BEB_rate_coefficient_for_Maxwellian_electrons_m³_per_s": {"kT = 2 eV": 1.2e-15, "kT = 3 eV": 7e-15, "kT = 5 eV": 3.8e-14, "kT = 10 eV": 1.8e-13}, "agreement": "Its first level, at 6.88 eV, is 4% above ωB97M-V's vertical ionisation energy. Its peak is 17% above that on Hartree–Fock's levels, and its rate at kT = 3 eV is 19% above theirs."}, "in_ωB97M-V": {"dipole_moment_D": 4.65, "mean_polarisability_Å³": 18.1}, "atoms_in_ωB97X-D3(BJ)_Å": "Co 0.000 0.000 0.000; H -1.127 -1.135 0.169; C 2.918 0.272 -0.077; C 2.800 0.402 1.457; C 1.439 0.009 1.986; C 0.398 0.842 2.213; C 0.345 2.327 1.931; C 1.075 2.775 0.644; C 0.894 1.833 -0.536; C 1.722 0.768 -0.865; H 3.833 0.792 -0.418; H 3.068 -0.790 -0.335; H 3.047 1.423 1.778; H 3.559 -0.249 1.918; H 1.300 -1.047 2.249; H -0.496 0.408 2.675; H -0.718 2.609 1.852; H 0.739 2.892 2.796; H 2.146 2.921 0.841; H 0.690 3.767 0.362; H 0.226 2.191 -1.331; H 1.668 0.396 -1.897", "notes_on_the_results": {"doubts": ["Hartree–Fock's electronic state is only partly like DFT's, so the sum on its levels is rougher than usual.", "The methods disagree on the spin of CoH(cod): the singlet is lower in B2GP-PLYP-D3(BJ), by up to 0.25 eV. The relaxed CoH(cod) is taken as the triplet in every method.", "In the reference determinant of B2GP-PLYP-D3(BJ), CoH(cod) is a mixture of spins (⟨S²⟩ is 2.61, against 2.00 for a pure triplet), which makes B2GP-PLYP-D3(BJ) less sure.", "In B2GP-PLYP-D3(BJ), CoH(cod) slid away from the electronic state that it started in."]}, "run_times": ["ωB97X-D3(BJ) relaxations of a neutral species, with its vibrations, and its single points in four functionals and with spin–orbit coupling, and its ions at that structure, its Hartree–Fock orbitals and its dipole in small fields, in PySCF (22 atoms): 5,701 s on 8 vCPUs (AMD EPYC).", "ωB97X-D3(BJ) single points of a neutral and its cation, with the neutral's Hartree–Fock orbitals and G0W0 levels, in PySCF (22 atoms): 702 s on 8 vCPUs (AMD EPYC)."]}